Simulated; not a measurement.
{"formula": "CoPaO4", "space_group": "P4/nbm", "property": "band gap", "method": {"name": "HSE06, without phonons or spin–orbit coupling, but for the values that name the coupling", "program": "dft", "known_error": "In our tests on 44 magnetic insulators of 3d metals, HSE06 missed the measured gap, mostly an edge of absorption, by 0.7 eV on average, and was usually too wide."}, "notes": ["Excitations within a partly filled d shell can absorb light far below this gap.", "That is with the moments along c, and is only an estimate, since a magnet's band edges may be other states in the two methods.", "Coordinates of k are in the reciprocal axes of the conventional cell.", "The remaining notes are on the crystal's structure and ground state.", "Few compounds of Pa have been made, so a missing competing phase is likelier than usual.", "r²SCAN+U can choose the wrong magnetic order, or give one to a crystal that really has none."], "values": {"band_gap_eV": 2.86, "gap_type": "direct", "valence_top_at": "M", "conduction_bottom_at": "M", "least_direct_gap_eV": 2.86, "band_gap_with_spin_orbit_eV": 2.82, "sizes_of_the_largest_moments_within_atomic_spheres_μB": {"Co": 2.99, "O": 0.12}}, "structure": {"origin_choice": 2, "cell": {"a": 5.326, "c": 4.983}, "sites": [["Co", "2c", 0.75, 0.25, 0], ["Pa", "2b", 0.25, 0.25, 0.5], ["O", "8m", 0.0653, 0.9347, 0.2576]], "relaxed_in": "r²SCAN+U (U = 2.3 eV on Co)", "starting_structure": "a calculated one from the Alexandria database"}, "ground_state": {"method": "r²SCAN+U", "program": "dft", "energy_above_hull_meV_per_atom": 87, "band_gap_eV": 1.52, "band_gap_with_spin_orbit_eV": 1.48, "magnetic_order": "antiferromagnetic"}, "notes_on_the_results": {"notes": ["The conduction bands are as low at a point near k = (0.33, 0.33, 0), to within 0.01 eV.", "The gap with spin–orbit coupling is HSE06's, less the 0.04 eV that the coupling takes from the gap in r²SCAN+U on this structure."]}, "run_times": {"this_property": ["HSE06 single point with band energies (12 atoms, 54 k-points, bands at 6 k-points, spin-polarised): 2.4 min on 16 vCPUs (Intel Xeon)."]}}